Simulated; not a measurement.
{"formula": "C14H20ClIrN2S", "space_group": "P-1", "property": "spin–orbit splittings at the band edges", "method": {"name": "r²SCAN with spin–orbit coupling", "program": "dft", "known_error": "In our tests on 11 semiconductors with no atom heavier than tellurium, r²SCAN's split-off energies were typically 5% under the measured ones (in Carrier and Wei, arXiv:cond-mat/0403409), while its gaps are usually too narrow, and its spin splittings have had only one test against measurement (Sakano et al., arXiv:1205.3005)."}, "notes": ["The bands, and so the gap, were made self-consistent with spin–orbit coupling, with no atom moved.", "The crystal has an inversion, which with time reversal keeps every level twofold, so no band's spins are split.", "Coordinates of k are in the reciprocal axes of the conventional cell.", "The remaining notes are on the crystal's structure and ground state.", "In a crystal of molecules, the gap in r²SCAN+rVV10 was typically 35 to 45% narrower than by G₀W₀ in our tests."], "values": {"r²SCAN_gap_without_the_coupling_eV": 2.14, "r²SCAN_gap_with_the_coupling_eV": 2.05, "valence_top_at": "near k = (0.46, 0.33, −0.06)", "conduction_bottom_at": "near k = (0.25, 0.25, −0.25)", "valence_spin_splitting_meV": 0, "valence_spin_splitting_coefficient_α_eV_Å": 0, "conduction_spin_splitting_meV": 0, "conduction_spin_splitting_coefficient_α_eV_Å": 0}, "structure": {"cell": {"a": 7.188, "b": 8.111, "c": 12.413, "alpha": 82.5, "beta": 80.97, "gamma": 89.25}, "sites": [["N", "2i", 0.1223, 0.2972, 0.1503], ["N", "2i", 0.2268, 0.5248, 0.0198], ["H", "2i", 0.0029, 0.6613, 0.2454], ["H", "2i", -0.0514, 0.7693, 0.6361], ["H", "2i", -0.0604, 0.4233, 0.3879], ["H", "2i", 0.1057, 0.8944, 0.0971], ["H", "2i", 0.1704, 0.0317, 0.618], ["H", "2i", 0.1724, 0.7241, 0.6742], ["H", "2i", 0.1284, 0.7829, 0.42], ["H", "2i", 0.2079, 0.0386, 0.8015], ["H", "2i", 0.1736, 0.317, 0.5639], ["H", "2i", 0.3264, 0.8464, 0.0223], ["H", "2i", 0.1199, 0.8379, 0.9628], ["H", "2i", 0.1938, 0.9565, 0.2545], ["H", "2i", 0.3002, 0.5662, 0.9423], ["H", "2i", 0.3246, 0.8471, 0.4708], ["H", "2i", 0.2935, 0.5452, 0.3679], ["H", "2i", 0.4139, 0.0107, 0.5829], ["H", "2i", 0.3098, 0.0738, 0.332], ["H", "2i", 0.3705, 0.2658, 0.4725], ["H", "2i", 0.3935, 0.5114, 0.5968], ["H", "2i", 0.5126, 0.9984, 0.8587], ["Ir", "2i", 0.4252, 0.3133, 0.781], ["C", "2i", 0.0363, 0.6699, 0.6685], ["C", "2i", 0.0539, 0.4038, 0.2197], ["C", "2i", 0.0644, 0.5764, 0.1896], ["C", "2i", 0.1534, 0.6369, 0.0859], ["C", "2i", 0.1766, 0.8143, 0.0401], ["C", "2i", 0.2123, 0.358, 0.0512], ["C", "2i", 0.3055, 0.0889, 0.6223], ["C", "2i", 0.2792, 0.8098, 0.3974], ["C", "2i", 0.3295, 0.0859, 0.7421], ["C", "2i", 0.316, 0.2661, 0.5604], ["C", "2i", 0.3103, 0.9525, 0.3016], ["C", "2i", 0.3821, 0.6525, 0.3692], ["C", "2i", 0.4319, 0.3811, 0.6101], ["C", "2i", 0.5091, 0.0639, 0.7766], ["S", "2i", 0.306, 0.2192, 0.9644], ["Cl", "2i", 0.4519, 0.6042, 0.7917]], "relaxed_in": "r²SCAN+rVV10", "starting_structure": "a measured one from the Crystallography Open Database"}, "ground_state": {"method": "r²SCAN+rVV10", "program": "dft", "energy_above_hull_meV_per_atom": 171, "magnetic_order": "none"}, "notes_on_the_results": {"notes": ["Without the coupling, neither edge is a threefold level that lies clear of the other bands, so no split-off energy is given.", "The remaining notes are on the crystal's structure and ground state.", "Its volume ends 7% smaller than in the measured structure from which it began. The calculation leaves out thermal and zero-point expansion."]}, "run_times": {"this_property": ["r²SCAN single point, 2 runs (78 atoms): 7 s (18 k-points) and 18 s (72 k-points) on 16 vCPUs (AMD EPYC).", "r²SCAN single point with band energies, 2 runs (78 atoms, 18 k-points): 19 s (bands at 81 k-points) and 28 s (bands at 62 k-points) on 16 vCPUs.", "r²SCAN+SOC single point with band energies (78 atoms, 18 k-points, with a search for the band edges over many further k-points): 1.8 min on 16 vCPUs (Intel Xeon).", "Together these used 49 vCPU-minutes."]}}